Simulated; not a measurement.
{"formula": "RbTmP4O12", "space_group": "P2_1/c", "property": "point defect", "of": {"defect": "Rb vacancy"}, "method": {"name": "r²SCAN supercell at one k-point, searched from several starting structures in PBEsol, corrected for its size, and set against HSE06's band edges", "program": "VASP 6.6.1, with our DFT code for the band edges and the permittivity, and pydefect 0.10.1 for the correction", "known_error": "This sort of defect wasn't checked systematically, but donors' levels deeper than 0.1 eV were 0.4 eV from measured ones on average, and anion vacancies' 0.6 eV, and localised holes were up to 0.8 eV too deep; formation energies were 0.5 eV off for Schottky and Frenkel pairs, nearly all in halides, and a like calculation of neutral oxygen vacancies was 0.8 eV off."}, "notes": ["Charges from +1 to −1 were calculated, in a supercell of 72 atoms whose images lie 8.8 Å apart. There, at one mean-value k-point, away from Γ, VASP relaxed five defect structures with PBEsol, and then, with r²SCAN, the best at each charge that the defect held. A relaxation stops, often at its first step in the second functional, once it is predicted to gain under 4 meV more in the first or 8 meV in the second, and that gain is counted. One that runs out of steps may have up to 50 meV left. The size correction (after Kumagai and Oba) uses a static permittivity of 6.1 to 7.3 by axis.", "Aligned by the mean electrostatic potential, HSE06's valence-band top lies 0.85 eV below r²SCAN's, and its conduction-band bottom 0.32 eV above r²SCAN's, whose gap is 6.42 eV with the supercell's settings. The 4f electrons of Tm are held in the core, so any band edge, level or trapping that they would bring is left out. Unless it is said below, a deep level stays put while those edges move, so its depth changes by that edge's shift.", "The remaining notes are on the crystal's structure and ground state.", "Tm is calculated as trivalent, with its 4f electrons held in the core, so their moment and levels are left out. Its PAW file is pslibrary's, regenerated with an added f projector that was set by agreement with VASP.", "Tm's empty 4f level may really lie below the conduction band, and narrow the gap.", "The gap in r²SCAN is usually too narrow, unless a real 4f level lies inside it."], "caution": "Some of these results are doubtful; see the notes after them.", "structure": {"cell": {"a": 10.199, "b": 8.793, "c": 12.685, "beta": 124.13}, "sites": [["Rb", "4e", 0.2331, 0.0629, 0.0428], ["Tm", "4e", 0.3158, 0.7278, 0.8176], ["P", "4e", 0.0248, 0.0241, 0.2802], ["P", "4e", 0.1985, 0.6128, 0.0247], ["P", "4e", 0.3272, 0.1708, 0.3685], ["P", "4e", 0.3906, 0.0919, 0.7424], ["O", "4e", 0.0364, 0.5508, 0.9011], ["O", "4e", 0.0737, 0.5868, 0.7191], ["O", "4e", 0.1349, 0.5933, 0.3016], ["O", "4e", 0.1555, 0.1571, 0.3455], ["O", "4e", 0.1634, 0.7146, 0.0997], ["O", "4e", 0.269, 0.0469, 0.5967], ["O", "4e", 0.2807, 0.2102, 0.756], ["O", "4e", 0.2973, 0.6727, 0.9818], ["O", "4e", 0.3719, 0.0256, 0.3367], ["O", "4e", 0.4249, 0.5427, 0.325], ["O", "4e", 0.4317, 0.2437, 0.4949], ["O", "4e", 0.4745, 0.6773, 0.7429]], "relaxed_in": "r²SCAN", "starting_structure": "a calculated one from the Materials Project"}, "values": {"host_band_gap_eV": 7.58, "stable_charges": [0, -1], "further_charges_may_be_stable": true, "transition_levels": [{"charges": "0/-1", "above_valence_band_eV": 1.73, "below_conduction_band_eV": 5.85, "kind": "hole localised at the defect"}], "formation_energy_with_fermi_level_at_valence_band_top_eV": {"0": 1.25, "-1": 2.99}, "formation_energy_with_fermi_level_in_mid_gap_eV": -0.8, "growth_for_these_energies": {"favours_the_defect": "most", "chemical_potentials_from_elements_at_0_K_eV": {"Rb": -4.37}, "in_equilibrium_with": ["O₂ gas at 1000 K and 1 bar", "solid TmP₃O₉ (structure by analogy)", "solid TmP₅O₁₄ from the Materials Project"]}, "opposite_growth": {"chemical_potentials_from_elements_at_0_K_eV": {"Rb": -2.7}, "in_equilibrium_with": ["elemental P", "solid RbPO₃ from the Materials Project", "solid RbTmP₂O₇ from the Materials Project"], "adds_to_formation_energy_eV": 1.66}, "unpaired_electrons": {"0": 1, "-1": 0}, "capture_of_a_carrier": {"charge_before": 0, "captures": "electron", "zero_phonon_line_eV": 5.85, "relaxation_energy_eV": 1.52, "mean_phonon_energy_meV": 88, "huang_rhys_factor": 17.3, "classical_barrier_to_nonradiative_capture_eV": 3.09, "emission_peak_if_radiative_eV": 4.33, "emission_width_at_300_K_eV": 0.89}}, "ground_state": {"method": "r²SCAN", "program": "our DFT code", "energy_above_hull_meV_per_atom": 0, "magnetic_order_without_4f_moments": "none"}, "notes_on_the_results": {"notes": ["At the level (0/−1) the hole is localised on a single O (one with 1 P, 1 Rb and 1 Tm neighbours). Its energy is taken from the orbital that it empties, in the distorted cell with that orbital filled, since r²SCAN would spread it out, and moves with the valence-band top from r²SCAN to HSE06. It isn't known whether the defect can turn positive, since no starting structure put a second hole into the first one's distortion.", "At a charge of −1, its 11 nearest O (at first 2.91 to 3.52 Å away) move about 0.05 Å outwards, and its 2 nearest P (at first 3.50 Å away) move by under 0.05 Å on average. At a charge of 0 the defect has the localised hole. 71% of its orbital is on one O, with 16% on another O nearby. The first O's bond to P, of 1.48 Å, lengthens by 0.07 Å, its bond to Tm, of 2.31 Å, lengthens by 0.21 Å, and its bond to Rb, of 3.09 Å, lengthens by 0.24 Å.", "At a charge of 0 the defect can capture an electron from the conduction-band bottom, which frees 5.85 eV. The atoms then move, by 3.4 amu^½ Å in mass-weighted distance, and give 1.52 eV to phonons, so the emission peaks at 4.33 eV. Of that relaxation, 0.46 eV is the correction for the cell's size, mostly for the ions' polarisation beyond it. The motion and its forces are only those within the cell. By the forces that set off that motion, the phonons' mean energy is 88 meV, and so the Huang–Rhys factor is 17. That makes the band 0.86 eV wide at half its height in the cold, and 0.89 eV at 300 K. The two states' parabolas cross 3.1 eV up, which is the classical barrier to capture without light. Any error in HSE06's gap passes into these energies. Stiff modes rule the phonons' mean energy, so the Huang–Rhys factor is a lower bound. The electron is taken from its band's edge, though by this method it first traps itself in this crystal, by 1.59 eV, which would lower the zero-phonon line by as much. In our tests in GaN, this method's emission peaks were 0.15 to 0.9 eV too low.", "By this method a hole also traps itself in the perfect crystal, by 1.06 eV, so no more than the rest of its depth binds it to the defect.", "O₂ is taken as no richer than at 1000 K and 1 bar, and all else is at 0 K. With the Fermi level less than 4.59 eV below the conduction-band bottom its energy is below zero, so it would form until it had pushed the Fermi level back.", "HSE06 often makes so wide a gap too narrow, by a few tenths of an eV or, in the widest, by over 2 eV, so levels may lie further from one edge or both than is given, and one just inside the true gap may be missed. The edges' error also passes into the formation energies of charged states, and of those with a shallow or localised carrier."]}, "run_times": {"this_property": ["Our DFT code, r²SCAN single point (72 atoms, 18 k-points): 15 s on 16 vCPUs (AMD EPYC).", "Our DFT code, HSE06 single point with band energies (72 atoms, 8 k-points, bands at 1 k-point): 6.5 min on 32 vCPUs (Intel Xeon).", "Our DFT code, r²SCAN single point with band energies (72 atoms, 24 k-points, bands at 4 k-points): 28 s on 16 vCPUs (Intel Xeon).", "Our DFT code, r²SCAN DFPT Γ-point phonons, permittivity and Born charges with their ground state (72 atoms, 18 k-points): 2.2 h on 16 vCPUs (AMD EPYC).", "pydefect, finite-size charge corrections, 14 runs: 2 to 5 s each on 4 vCPUs (Intel Xeon), summing to 53 s.", "Its runs, timed or not, include those on the perfect crystal, and any on an element, but not those behind its hull of competing phases."]}}